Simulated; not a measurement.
{"formula": "CuAg4In", "space_group": "P4/mmm", "property": "electric field gradients and quadrupole couplings", "method": {"name": "r²SCAN", "program": "dft", "known_error": "In our tests on 74 crystals, 83 quadrupole couplings of various elements lay typically 10% from the measured ones, and within 25% four times in five, though small ones can be far off."}, "notes": ["The gradients are for atoms at rest. Vzz is the tensor's principal value of largest size. A coupling is the size of eQVzz/h, for the isotope's tabulated quadrupole moment Q (Stone, IAEA, INDC(NDS)-0833, 2021). A site's number counts its element's sites in the structure's order.", "Spin–orbit coupling is left out, which can move the gradients at and beside In. In our tests it moved some heavy elements' by next to nothing, and Bi's in Bi₂Se₃ by over half."], "caution": "Some of these results are doubtful; see the notes after them.", "structure": {"cell": {"a": 3.009, "c": 11.413}, "sites": [["Cu", "1a", 0, 0, 0], ["Ag", "2g", 0, 0, 0.3116], ["Ag", "2h", 0.5, 0.5, 0.1398], ["In", "1d", 0.5, 0.5, 0.5]], "relaxed_in": "r²SCAN", "starting_structure": "a calculated one from the Alexandria database"}, "values": {"sites": {"Cu": {"Vzz_1e21_V_per_m2": 0.11, "asymmetry": 0.0, "Vzz_axis": "along c", "isotope": "63Cu", "quadrupole_coupling_size_MHz": 0.586, "highest_NQR_line_MHz": 0.293}, "Ag1": {"Vzz_1e21_V_per_m2": null}, "Ag2": {"Vzz_1e21_V_per_m2": 0.48, "asymmetry": 0.0}, "In": {"Vzz_1e21_V_per_m2": null}}}, "ground_state": {"method": "r²SCAN", "program": "dft", "energy_above_hull_meV_per_atom": 82, "magnetic_order": "none"}, "notes_on_the_results": {"notes": ["In 10²¹ V/m², Vzz comes out as +0.23 (asymmetry 0.00) at Ag1 and +0.24 (asymmetry 0.00) at In. That isn't given as a value, since it changes much with the k-points.", "At Cu, a coarser mesh of k-points changes the gradient by 15%.", "By Löwdin's projections, Cu's d orbitals hold 9.84 electrons, and dxy + dx²−y² − (dxz + dyz)/2 − dz² is 0.00, with z along the axis of Vzz. These counts move charge from anions to cations, so they compare only between sites with like neighbours, and to about 0.03 electron. A positive imbalance makes Vzz more positive, but uneven p orbitals, which aren't counted, often outweigh it.", "At Ag2, a coarser mesh of k-points may change the gradient by up to a quarter, or by 0.04 × 10²¹ V/m² where it is small.", "The remaining notes are on the crystal's structure and ground state.", "The crystal's relaxation moved far from the starting structure."]}, "run_times": {"this_property": ["r²SCAN single point with electric field gradients (6 atoms, 3,610 k-points): 13 s on 16 vCPUs (AMD EPYC).", "r²SCAN single point with electric field gradients (6 atoms, 1,800 k-points): 26 s on 4 vCPUs (Intel Xeon).", "r²SCAN single point (6 atoms, 768 k-points): 31 s on 4 vCPUs (Intel Xeon).", "Together these used 7.3 vCPU-minutes."]}}